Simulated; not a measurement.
{"formula": "MgPd5Al6", "space_group": "Cmmm", "property": "electric field gradients and quadrupole couplings", "method": {"name": "r²SCAN", "program": "our DFT code", "known_error": "In our tests on 74 crystals, 83 quadrupole couplings of various elements lay typically 10% from the measured ones, and within 25% four times in five, though small ones can be far off."}, "notes": ["The gradients are for atoms at rest. Vzz is the tensor's principal value of largest size. A coupling is the size of eQVzz/h, for the isotope's tabulated quadrupole moment Q (Stone, IAEA, INDC(NDS)-0833, 2021). A site's number counts its element's sites in the structure's order."], "caution": "Some of these results are doubtful; see the notes after them.", "structure": {"cell": {"a": 4.328, "b": 13.048, "c": 6.23}, "sites": [["Mg", "2a", 0, 0, 0], ["Pd", "2d", 0, 0, 0.5], ["Pd", "4i", 0, 0.3434, 0], ["Pd", "4j", 0, 0.3327, 0.5], ["Al", "4l", 0, 0.5, 0.2701], ["Al", "8n", 0, 0.1732, 0.2541]], "relaxed_in": "r²SCAN", "starting_structure": "a calculated one from the Alexandria database"}, "values": {"sites": {"Mg": {"Vzz_1e21_V_per_m2": -0.18, "asymmetry": 0.12, "isotope": "25Mg", "quadrupole_coupling_size_MHz": 0.85, "highest_NQR_line_MHz": 0.254}, "Pd1": {"Vzz_1e21_V_per_m2": -1.65, "asymmetry": 0.76, "isotope": "105Pd", "quadrupole_coupling_size_MHz": 26.4, "highest_NQR_line_MHz": 7.25}, "Pd2": {"Vzz_1e21_V_per_m2": 0.9, "asymmetry": 0.13, "isotope": "105Pd", "quadrupole_coupling_size_MHz": 14.4, "highest_NQR_line_MHz": 4.31}, "Pd3": {"Vzz_1e21_V_per_m2": 1.51, "asymmetry": 0.12, "isotope": "105Pd", "quadrupole_coupling_size_MHz": 24.2, "highest_NQR_line_MHz": 7.23}, "Al1": {"Vzz_1e21_V_per_m2": 0.26, "asymmetry": 0.82, "Vzz_axis": "along a", "isotope": "27Al", "quadrupole_coupling_size_MHz": 0.922, "highest_NQR_line_MHz": 0.251}, "Al2": {"Vzz_1e21_V_per_m2": 0.34, "asymmetry": 0.65, "Vzz_axis": "towards a neighbouring Pd", "isotope": "27Al", "quadrupole_coupling_size_MHz": 1.22, "highest_NQR_line_MHz": 0.342}}}, "ground_state": {"method": "r²SCAN", "program": "our DFT code", "energy_above_hull_meV_per_atom": 78, "magnetic_order": "none"}, "notes_on_the_results": {"notes": ["At Al1, a coarser mesh of k-points changes the gradient by 16%.", "By Löwdin's projections, Al1's p orbital along the axis of Vzz holds 0.84 electrons, and the two across it 0.82 each on average; Al2's p orbital along the axis of Vzz holds 0.78 electrons, and the two across it 0.79 each on average. These counts move charge from anions to cations, so they compare only between sites with like neighbours, and to about 0.03 electron. In our tests an imbalance of under 0.2 electron followed the gradient poorly.", "The gradient at Pd1, Pd2 and Pd3 is what is left of large parts that cancel. In our repeats of gradients over 0.3 × 10²¹ V/m² that passed our other checks, our DFT code's and VASP's sizes differed by over a quarter at 3 of 36 sites of Pd and 12 of 55 of Pt.", "At Mg, Pd1, Pd2 and Pd3, a coarser mesh of k-points may change the gradient by up to a quarter, or by 0.04 × 10²¹ V/m² where it is small.", "Where the asymmetry is near 1, Vzz's sign and axis say little.", "The remaining notes are on the crystal's structure and ground state.", "The crystal's relaxation began in space group P2/m with 12 atoms in the primitive cell, and ended within 0.03 Å of the higher symmetry of space group Cmmm."]}, "run_times": {"this_property": ["Our DFT code, r²SCAN single point with electric field gradients (12 atoms, 1,050 k-points): 8 s on 16 vCPUs (AMD EPYC).", "Our DFT code, r²SCAN single point with electric field gradients (12 atoms, 480 k-points): 24 s on 4 vCPUs (AMD EPYC).", "Our DFT code, r²SCAN single point (12 atoms, 480 k-points): 22 s on 4 vCPUs (AMD EPYC).", "Together these used 5.2 vCPU-minutes."]}}